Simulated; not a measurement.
{"formula": "Sr2(OH)2BrCl", "space_group": "P3m1", "property": "band gap", "method": {"name": "HSE06, without phonons or spin–orbit coupling, but for the values that name the coupling", "program": "dft", "known_error": "In our tests on crystals other than halides to which it gave 4 to 6 eV, HSE06 missed 14 measured band gaps by 0.4 eV on average, nearly always too narrow, and 28 edges of absorption by as much, either way."}, "notes": ["The change that spin–orbit coupling makes to the gap is from HSE06 made self-consistent with it."], "structure": {"cell": {"a": 4.174, "c": 10.26}, "sites": [["Sr", "1a", 0, 0, 0], ["Sr", "1b", "1/3", "2/3", 0.4827], ["O", "1c", "2/3", "1/3", 0.4204], ["O", "1c", "2/3", "1/3", 0.9373], ["H", "1c", "2/3", "1/3", 0.3263], ["H", "1c", "2/3", "1/3", 0.843], ["Br", "1a", 0, 0, 0.6833], ["Cl", "1b", "1/3", "2/3", 0.1813]], "relaxed_in": "r²SCAN", "starting_structure": "a calculated one from the Open Quantum Materials Database"}, "values": {"band_gap_eV": 5.81, "gap_type": "direct", "valence_top_at": "Γ", "conduction_bottom_at": "Γ", "least_direct_gap_eV": 5.81, "band_gap_with_spin_orbit_eV": 5.64, "least_direct_gap_with_spin_orbit_eV": 5.64}, "ground_state": {"method": "r²SCAN", "program": "dft", "energy_above_hull_meV_per_atom": 1, "band_gap_eV": 5.15, "magnetic_order": "none"}, "run_times": {"this_property": ["HSE06 single point with band energies (8 atoms, 50 k-points, bands at 4 k-points): 8 s on 16 vCPUs (AMD EPYC).", "r²SCAN+SOC single point with band energies (8 atoms, 50 k-points, with a search for the band edges over many further k-points): 3 s on 16 vCPUs (AMD EPYC).", "HSE06+SOC single point (8 atoms, 50 k-points): 26 s on 16 vCPUs (AMD EPYC).", "Together these used 9.9 vCPU-minutes."]}}